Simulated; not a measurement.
{"series": "Ru on Mo's site in different crystals", "what_changes": "the host, in order of its band gap", "about": "These values are gathered from the members' own records, and the series may have further members that aren't given here. A pair of members is compared in the methods that have both. The methods disagree on it if two put it in opposite orders, each by more than any stated margin, and it's otherwise too close to tell if one is within that margin. Signs are counted likewise. A percentage is null where the mean size is within the margin. Agreement between methods doesn't show that they're right.", "quantities": [{"quantity": "the donor level, at which it stops being positive, in eV below the conduction-band bottom", "methods_and_checks": ["Each member is one guest atom in a supercell at one k-point, corrected for the cell's size, and usually by a larger cell in r²SCAN, which in narrow gaps has four. With VASP its structures were searched for in PBEsol and relaxed in r²SCAN, with rVV10 where that is named. The hybrids HSE06 and DD-RSH-CAM, in our DFT code, start mainly from those and from each other's, and r²SCAN's levels are set against HSE06's band edges, so the three aren't independent. Spin–orbit coupling is left out. Where an element has several sites, members may be on different ones. A value that isn't settled is left out, and the members' own records have further doubts. On 104 measured levels r²SCAN was 14% of the gap off on average, which passed our mark. It missed on 3d metals on a site and in Ge. On 105 measured levels HSE06 was 13% of the gap off on average, which passed our mark. It missed on 3d metals on a site, on interstitials and in Ge. On 98 measured levels DD-RSH-CAM was 16% of the gap off on average, which passed our mark. It missed on 3d metals on a site, on interstitials, in Ge, on single acceptors, on interstitial hydrogen and on 3d metals. The tests of the method as it's run here weren't blind: the calculation, and our rules for which values count, were refined after results on those cases had been seen, though nothing was fitted to them. In earlier blind tests against measurement, all three passed our mark on hydrogen and missed it on single donors, and r²SCAN passed it on 3d metals and missed it on single acceptors. A level in the gap is never negative, so the tally of signs says nothing here."], "members": [{"member": "MoTe2 (P6_3/mmc)", "r²SCAN+rVV10": 0.54, "HSE06": 0.76, "DD-RSH-CAM": 0.71}, {"member": "MoSe2 (P6_3/mmc)", "r²SCAN+rVV10": 0.74, "HSE06": 0.9, "DD-RSH-CAM": 0.86}, {"member": "MoS2 (P6_3/mmc)", "r²SCAN+rVV10": 0.87, "HSE06": 0.95, "DD-RSH-CAM": 0.96}, {"member": "MoS2 (R3m)", "r²SCAN+rVV10": 0.86, "HSE06": 0.95, "DD-RSH-CAM": 0.96}], "agreement": {"margin": 0.05, "all methods": {"on_each_member's_sign": {"agree": 4, "disagree": 0}, "on_each_pair's_order": {"agree": 3, "disagree": 0, "too_close_to_tell": 3}}, "HSE06 against r²SCAN+rVV10": {"on_each_member's_sign": {"agree": 4, "disagree": 0}, "on_each_pair's_order": {"agree": 3, "disagree": 0, "too_close_to_tell": 3}, "mean_difference": 0.137, "mean_absolute_difference_as_percent_of_the_mean_size": 18.3, "mean_absolute_difference_in_changes_between_members_as_percent_of_their_mean_size": 44.1}, "DD-RSH-CAM against r²SCAN+rVV10": {"on_each_member's_sign": {"agree": 4, "disagree": 0}, "on_each_pair's_order": {"agree": 5, "disagree": 0, "too_close_to_tell": 1}, "mean_difference": 0.12, "mean_absolute_difference_as_percent_of_the_mean_size": 15.9, "mean_absolute_difference_in_changes_between_members_as_percent_of_their_mean_size": 23.4}}}, {"quantity": "the acceptor level, at which it turns negative, in eV above the valence-band top", "methods_and_checks": ["Each member is one guest atom in a supercell at one k-point, corrected for the cell's size, and usually by a larger cell in r²SCAN, which in narrow gaps has four. With VASP its structures were searched for in PBEsol and relaxed in r²SCAN, with rVV10 where that is named. The hybrids HSE06 and DD-RSH-CAM, in our DFT code, start mainly from those and from each other's, and r²SCAN's levels are set against HSE06's band edges, so the three aren't independent. Spin–orbit coupling is left out. Where an element has several sites, members may be on different ones. A value that isn't settled is left out, and the members' own records have further doubts. On 104 measured levels r²SCAN was 14% of the gap off on average, which passed our mark. It missed on 3d metals on a site and in Ge. On 105 measured levels HSE06 was 13% of the gap off on average, which passed our mark. It missed on 3d metals on a site, on interstitials and in Ge. On 98 measured levels DD-RSH-CAM was 16% of the gap off on average, which passed our mark. It missed on 3d metals on a site, on interstitials, in Ge, on single acceptors, on interstitial hydrogen and on 3d metals. The tests of the method as it's run here weren't blind: the calculation, and our rules for which values count, were refined after results on those cases had been seen, though nothing was fitted to them. In earlier blind tests against measurement, all three passed our mark on hydrogen and missed it on single donors, and r²SCAN passed it on 3d metals and missed it on single acceptors. A level in the gap is never negative, so the tally of signs says nothing here."], "members": [{"member": "MoTe2 (P6_3/mmc)", "r²SCAN+rVV10": 1.02, "HSE06": 0.81, "DD-RSH-CAM": 0.74}, {"member": "MoSe2 (P6_3/mmc)", "r²SCAN+rVV10": 1.18, "HSE06": 1.06, "DD-RSH-CAM": 0.99}, {"member": "MoS2 (P6_3/mmc)", "r²SCAN+rVV10": 1.23, "HSE06": 1.07, "DD-RSH-CAM": 1.04}, {"member": "MoS2 (R3m)", "r²SCAN+rVV10": 1.17, "HSE06": 1.02, "DD-RSH-CAM": 0.97}], "agreement": {"margin": 0.05, "all methods": {"on_each_member's_sign": {"agree": 4, "disagree": 0}, "on_each_pair's_order": {"agree": 3, "disagree": 0, "too_close_to_tell": 3}}, "HSE06 against r²SCAN+rVV10": {"on_each_member's_sign": {"agree": 4, "disagree": 0}, "on_each_pair's_order": {"agree": 3, "disagree": 0, "too_close_to_tell": 3}, "mean_difference": -0.16, "mean_absolute_difference_as_percent_of_the_mean_size": 13.9, "mean_absolute_difference_in_changes_between_members_as_percent_of_their_mean_size": 43.8}, "DD-RSH-CAM against r²SCAN+rVV10": {"on_each_member's_sign": {"agree": 4, "disagree": 0}, "on_each_pair's_order": {"agree": 4, "disagree": 0, "too_close_to_tell": 2}, "mean_difference": -0.215, "mean_absolute_difference_as_percent_of_the_mean_size": 18.7, "mean_absolute_difference_in_changes_between_members_as_percent_of_their_mean_size": 43.8}}}, {"quantity": "formation energy from the elements at 0 K, with the Fermi level in mid-gap, in eV", "methods_and_checks": ["The guest comes from its element at 0 K, and any atom that it replaces returns to its own, so no compound limits their chemical potentials. The Fermi level is in the middle of HSE06's gap, and each method has its own lowest charge there. The elements have r²SCAN's structures and magnetic orders in each method, but for weak moments and moves worth under 0.05 eV, and any change that r²SCAN found in a larger supercell is added in each. Unless it's noted otherwise, the r²SCAN and rev-vdW-DF2 values are VASP's, shifted by our DFT code's difference from it on single points in r²SCAN. The HSE06 value comes from the same code and supercells as its levels, with no dispersion forces. The rev-vdW-DF2 value comes from single points in VASP on r²SCAN's structures and spins, at each charge within 0.5 eV of the lowest in r²SCAN. HSE06's and rev-vdW-DF2's formation energies haven't been checked against measurements."], "members": [{"member": "MoTe2 (P6_3/mmc)", "note": "The charge in mid-gap is +1 in r²SCAN+rVV10, 0 in HSE06, 0 in rev-vdW-DF2. HSE06's value rests on elemental Mo and Ru, and a hybrid is poorly suited to a metal with partly filled d bands.", "r²SCAN+rVV10": 1.1, "HSE06": 0.79, "rev-vdW-DF2": 1.18}, {"member": "MoSe2 (P6_3/mmc)", "note": "HSE06's value rests on elemental Mo and Ru, and a hybrid is poorly suited to a metal with partly filled d bands.", "r²SCAN+rVV10": 2.33, "HSE06": 2.04, "rev-vdW-DF2": 2.28}, {"member": "MoS2 (P6_3/mmc)", "note": "HSE06's value rests on elemental Mo and Ru, and a hybrid is poorly suited to a metal with partly filled d bands.", "r²SCAN+rVV10": 3.02, "HSE06": 2.78, "rev-vdW-DF2": 2.97}, {"member": "MoS2 (R3m)", "note": "HSE06's value rests on elemental Mo and Ru, and a hybrid is poorly suited to a metal with partly filled d bands.", "r²SCAN+rVV10": 3.02, "HSE06": 2.77, "rev-vdW-DF2": 2.97}], "agreement": {"margin": 0.1, "all methods": {"on_each_member's_sign": {"agree": 4, "disagree": 0}, "on_each_pair's_order": {"agree": 5, "disagree": 0, "too_close_to_tell": 1}}, "HSE06 against r²SCAN+rVV10": {"on_each_member's_sign": {"agree": 4, "disagree": 0}, "on_each_pair's_order": {"agree": 5, "disagree": 0, "too_close_to_tell": 1}, "mean_difference": -0.273, "mean_absolute_difference_as_percent_of_the_mean_size": 11.5, "mean_absolute_difference_in_changes_between_members_as_percent_of_their_mean_size": 3.9}, "rev-vdW-DF2 against r²SCAN+rVV10": {"on_each_member's_sign": {"agree": 4, "disagree": 0}, "on_each_pair's_order": {"agree": 5, "disagree": 0, "too_close_to_tell": 1}, "mean_difference": -0.0175, "mean_absolute_difference_as_percent_of_the_mean_size": 2.4, "mean_absolute_difference_in_changes_between_members_as_percent_of_their_mean_size": 6.0}}}]}